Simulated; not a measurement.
{"formula": "Sr3Mg4Sn4", "space_group": "Immm", "property": "orbital make-up of the electronic states", "method": {"name": "r²SCAN, with Löwdin's projections of the states", "program": "our DFT code", "known_error": "In our tests on 61 crystals, our DFT code and VASP agreed within 0.05 eV on a centre and 1 point on a share nine times in ten, but another choice of orbitals often changes a share by 10 to 60% of itself, and typically moves a centre by 0.1 eV, or by 0.3 for an early metal's d and 0.7 for a metal's p."}, "notes": ["Our DFT code projects the states on free atoms' orbitals, made orthogonal by Löwdin's method, and our own script averages over energy, so counts and shares are approximate.", "A shell's centre is the mean energy of the middle 80% of its filled states, over all its element's atoms, and its marks are the means around their 10% and 90% points. Its count includes its share of the bonds, so a formally empty shell has one too.", "Energies are from the Fermi level, and states are counted down to −17 eV. A shell may have gaps between its marks, so its centre is a mean and needn't be a level. Weight in a distant band can pull a mark far out, and the centre too.", "Densities of states are of both spins, and are converged to about 5%, except beside narrow peaks and in dips. Those at the Fermi level are averaged over about 0.1 eV, so beside a steep edge they take in its tail.", "The rest of the states lies in shells that aren't named, such as most elements' outer s, or in no orbital, as between the atoms. Most metals' empty p shells aren't projected on, so their neighbours' counts and shares take in part of that weight.", "The empty d shell of Sr is projected on for the shares, and not for the counts.", "The d shell of Sr is wide enough to take in part of the neighbours' states, so its weight at the Fermi level can be too high.", "These states are calculated without spin–orbit coupling, which would split Sn 5p."], "structure": {"cell": {"a": 4.917, "b": 7.83, "c": 16.22}, "sites": [["Sr", "2a", 0, 0, 0], ["Sr", "4j", 0.5, 0, 0.381], ["Mg", "8l", 0, 0.3023, 0.3284], ["Sn", "4h", 0, 0.1888, 0.5], ["Sn", "4i", 0, 0, 0.2182]], "relaxed_in": "r²SCAN", "starting_structure": "a calculated one from the Alexandria database"}, "values": {"filled_shells": {"Sn 5s": {"electrons_per_atom": 1.7, "centre_eV": -7.6, "lower_mark_eV": -8.6, "upper_mark_eV": -4.7}, "Sn 5p": {"electrons_per_atom": 4.3, "centre_eV": -2.17, "lower_mark_eV": -4.2, "upper_mark_eV": -0.9}}, "states_at_the_fermi_level_per_eV_per_atom": 0.13, "mean_states_per_eV_per_atom_in_ranges_from_the_fermi_level": {"−1.5 to 0 eV": 0.37, "−0.3 to 0 eV": 0.1, "0 to 0.3 eV": 0.13, "0 to 1.5 eV": 0.42}, "shares_at_the_fermi_level_percent": {"Sn 5p": 41, "Sr 4d": 35, "Sn 5s": 4, "the rest": 20}, "states_at_the_fermi_level_per_eV_per_atom_of_its_element": {"Sr 4d": 0.17, "Sn 5s": 0.013, "Sn 5p": 0.15}}, "ground_state": {"method": "r²SCAN", "program": "our DFT code", "energy_above_hull_meV_per_atom": 0, "magnetic_order": "none"}, "notes_on_the_results": {"notes": ["Within 1.5 eV of the Fermi level the density of states, per eV and atom and averaged over about 0.1 eV, is highest (0.73) at −1.40 eV. Within 1.5 eV of the Fermi level it is lowest (0.097) at −0.15 eV."]}, "run_times": {"this_property": ["Our DFT code, r²SCAN single point with density of states, 2 runs (11 atoms, 8×8×8 k-mesh, 14×14×14 k-mesh for the density of states): 59 to 74 s each on 16 vCPUs (AMD EPYC).", "Of these, the runs added for the analysis of the shells (methods run: r²SCAN) used 20 vCPU-minutes.", "Of these, the runs added for the analysis of the Fermi level (methods run: r²SCAN) used 16 vCPU-minutes.", "A calculation may also rest on runs that weren't added for it."]}}